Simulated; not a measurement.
{"formula": "MgIn2S4", "space_group": "Imma", "property": "the elastic constants, and the bulk, shear and Young's moduli", "method": {"name": "small strains, starting from the crystal as relaxed in rev-vdW-DF2", "program": "VASP 6.6.1", "run_in": "rev-vdW-DF2", "as_run": ["VASP strained the relaxed crystal, in rev-vdW-DF2."], "by_quantity": ["elastic constant C₁₁, elastic constant C₁₂, elastic constant C₁₃, elastic constant C₃₃, elastic constant C₄₄, elastic constant C₆₆: rev-vdW-DF2; in the model cell's axes, which needn't be the real crystal's"], "in_general": "The cell is strained slightly along each independent direction, its atoms are relaxed, and the elastic constants are read from the stresses, in the ground state's own method and magnetic order. The moduli are Hill's means for a dense polycrystal at 0 K. They say how a perfect crystal gives at first, and nothing of when it yields or breaks. Our DFT code, VASP or ABINIT gives the forces and stresses, and our own scripts fit the constants to them. Outside our DFT code they also relax the atoms, and they correct VASP's stress for its cutoff.", "caveats": ["The real crystal is a cubic spinel that is mostly inverse, with Mg and In mixed on the octahedral sites. This is an ordered model of the wholly inverse one, in Imma, whose a and b axes lie at 45° to the cube's."]}, "notes": ["VASP strained the relaxed crystal, in rev-vdW-DF2."], "values": {"bulk_modulus_in_GPa": 68, "shear_modulus_in_GPa": 26, "Young's_modulus_in_GPa": 68}, "structure": {"cell": {"a": 7.678, "b": 7.6, "c": 10.753}, "sites": [["Mg", "4a", 0, 0, 0], ["In", "4c", 0.25, 0.25, 0.25], ["In", "4e", 0, 0.25, 0.6149], ["S", "8h", 0, 0.0118, 0.2408], ["S", "8i", 0.2266, 0.25, 0.008]], "relaxed_in": "rev-vdW-DF2", "starting_structure": "a guess, made by putting its elements into the structure of NiFe2O4 from the Materials Project"}, "notes_on_the_results": {"notes": ["Elastic constants in GPa (atoms relaxed under strains of about 1%, x along a and y in the plane of a and b): C₁₁ = 118, C₁₂ = 34.9, C₁₃ = 59.8, C₂₂ = 106, C₂₃ = 58.4, C₃₃ = 87.0, C₄₄ = 37.7, C₅₅ = 39.4, C₆₆ = 13.6.", "A polycrystal, by Hill's mean: bulk modulus 68.5 GPa, shear modulus 25.6 GPa, Young's modulus 68.2 GPa, Poisson's ratio 0.33."]}, "run_times": {"this_calculation": ["The learned potential PET-OMat, finite-difference Hessian to precondition DFT's relaxation, 7 runs (14 atoms): 8 to 14 s each on 4 vCPUs, summing to 70 s.", "VASP, rev-vdW-DF2 relaxation in a fixed cell for the elastic constants, 7 runs (14 atoms, 192 k-points): from 9.6 min (2 steps) to 20 min (3 steps) on 16 vCPUs, summing to 1.7 h.", "Together these used 28 vCPU-hours."]}}